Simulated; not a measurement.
{"fragment": "Al(iPr-amd)I", "formula": "AlC8H17N2I", "abbreviations": {"iPr-amd": "N,N'-diisopropylacetamidinate, C8H17N2"}, "face": "NiAl(100)", "about": "Part of a network of reactions for the thermal atomic layer deposition of NiAl on itself. The slab was cut from the crystal at rev-vdW-DF2's lattice (a = 2.881 Å), and is 8.6 Å thick, with its lowest 57% of atoms held and Al outermost. In rev-vdW-DF2 its surface energy is 26% above that of the lowest face that was tried, (110), at chemical potentials midway between those of the film's equilibria with its two neighbouring solids. In rev-vdW-DF2's tests of this slab with Cl, CO and an adatom, a finer k-mesh than the energies' moved an energy of adsorption by up to 0.02 eV (1.4%), a wider cell (where the site was the same) by 0.007 eV (0.4%), and more held layers by 0.03 eV (1.9%), where the percentages are of those energies' mean size.", "method": "Plane-wave PAW DFT. rev-vdW-DF2 made the structures and vibrations, from starts that learned potentials proposed, and r²SCAN+rVV10, optB88-vdW and RPBE are single points on those structures. optB88-vdW is close kin to rev-vdW-DF2, so their agreement shows little, and RPBE has no dispersion, so it binds large fragments too weakly. A star marks what is adsorbed. Each fragment is alone in its cell on a clean face, where a film that grows is crowded and rough. Energies are electronic, with no zero-point energy unless they say so. The slab is Al72Ni54, with its lowest 72 atoms held, in a cell of 1.49 nm² by 27.5 Å, with a dipole correction. Its k-mesh is 2×2 shifted for structures and 3×3 shifted for energies, which are extrapolated from a Gaussian smearing of 0.2 eV. Each energy had a search for lower electronic states. rev-vdW-DF2's also tested for a magnet, and the other methods have spin only where it found one. Free molecules and solids were relaxed in rev-vdW-DF2 too, in cells and meshes of their own, and each method has one cutoff for them and the slab. Atoms count as bonded within 1.22 times the sum of their covalent radii plus 0.1 Å, and hollows of different stacking aren't told apart. Wavenumbers are with the slab held still, so by the reduced mass the stretch of a bond to one of its atoms is too low, by up to about half where that atom is much the lighter.", "search": "The learned potential PET-MAD relaxed 112 starts, which were made by docking it at random sites. It then tried 96 changes to the lowest. Another learned potential relaxed 144 more starts. DFT relaxed 3 of the proposed structures.", "known_errors": ["Against 9 binding energies of H, O and small molecules on Ru, Rh and Ir, derived from measurements, the mean absolute error was 0.33 eV (29% of the mean size) in rev-vdW-DF2, 0.49 (43%) in r²SCAN+rVV10, 0.33 (29%) in optB88-vdW and 0.29 (25%) in RPBE. In rev-vdW-DF2, all of them were too strong. RPBE's error is mostly that of NH₃ and two alkanes, which it binds too weakly or not at all. In rev-vdW-DF2, 7 differences between them of over 0.2 eV (0.61 on average) were 25% off, and 100% had the right sign. So rev-vdW-DF2 missed our pass mark (0.2 eV and 25%, with differences under 50% off and 85% right in sign). Trends between faces are barely tested. No measured case had a halogen, a precursor or a large ligand, or was on Mo or a compound.", "In all 26 whole reactions that were checked against tabulated enthalpies (of metal halides, carbonyls and RuO₄), all four methods put the way from the gaseous precursor to the film too far uphill, by a mean 1.6 to 1.9 eV a molecule (47% to 57% of the mean size). Their spread doesn't show this error, and how it's shared among the steps is unknown.", "A random 75 early fragments were searched again, about three times as hard and from another seed. In rev-vdW-DF2 that found a state over 0.1 eV lower (3% of a mean formation energy) in 6 of them, by at most 0.8 eV. The larger ones among them had had about 50 to 65 starts on PET-MAD, where later ones have 112."], "first_starts_that_became_something_else_on_PET-MAD": {"Al(iPr-amd)* + I*": 52}, "formation_energy_eV": {"reaction": "Al(solid) + 8 CH4(g) + 2 NH3(g) + HI(g) → Al(iPr-amd)I* + 11 H2(g)", "rev-vdW-DF2": 2.1, "r²SCAN+rVV10": 2.75, "optB88-vdW": 1.65, "RPBE": 6.12, "range": "4.47 eV, 142% of their mean size (1.10 eV without RPBE)", "signs": "agree"}, "in_rev-vdW-DF2": {"bonded": "Al to 3 Al; C to 1 Al; N to 1 Al (×2)", "bonds_to_the_slab_Å": {"Al1–Al(s)": [2.49, 3.12, 3.12], "C6–Al(s)": [2.07], "N7–Al(s)": [2.02], "N18–Al(s)": [2.03]}, "own_bonds_Å": {"Al1–C6": 2.5, "C2–C6": 1.52, "Al1–N7": 1.98, "C6–N7": 1.58, "N7–C8": 1.51, "C8–C10": 1.53, "C8–C14": 1.53, "Al1–N18": 1.97, "C6–N18": 1.57, "N18–C19": 1.51, "C19–C21": 1.53, "C19–C25": 1.53, "Al1–I29": 2.58}, "bader_charge_e": "not given, as its basins were doubtful", "work_function_eV": {"clean": 4.24, "with_it": 3.98}, "largest_move_of_a_slab_atom_Å": 0.19, "poses_and_their_eV_above_it_on_the_structures_mesh": [["Al to 3 Al; C to 1 Al; N to 1 Al (×2)", 0.0], ["Al to 3 Al; C to 1 Al; N to 1 Al (×2)", 0.08]], "structure_Å": "Al1 0.00 0.00 2.28; C2 -3.52 0.01 3.08; H3 -4.17 0.88 2.98; H4 -3.09 0.02 4.10; H5 -4.18 -0.86 2.99; C6 -2.49 0.01 1.96; N7 -1.51 1.24 2.03; C8 -1.68 2.24 3.15; H9 -1.76 1.67 4.09; C10 -0.43 3.12 3.25; H11 0.51 2.54 3.29; H12 -0.38 3.82 2.40; H13 -0.47 3.73 4.17; C14 -2.88 3.19 3.06; H15 -3.02 3.70 4.03; H16 -3.83 2.70 2.80; H17 -2.69 3.98 2.32; N18 -1.52 -1.24 2.03; C19 -1.70 -2.23 3.15; H20 -1.78 -1.66 4.09; C21 -0.45 -3.12 3.26; H22 -0.51 -3.73 4.17; H23 -0.41 -3.82 2.40; H24 0.48 -2.55 3.30; C25 -2.91 -3.17 3.05; H26 -3.85 -2.68 2.78; H27 -3.06 -3.67 4.02; H28 -2.72 -3.97 2.32; I29 0.95 0.00 4.68; Al(s) -1.22 1.92 0.14; Al(s) 0.97 0.00 -0.01; Al(s) -1.22 -1.91 0.15; Al(s) -3.30 0.00 0.06"}, "doubts": ["Some of these results are doubtful; see the notes after them."], "notes_on_the_results": {"doubts": ["In DFT 1 of its 3 starts didn't stay whole, and the lowest of those became Al(iPr-amd)* + I*, so this minimum may be a high and short-lived one, whose energy is no guide to how strongly the face binds it."]}, "run_times": ["a search for a fragment's poses with the learned potential PET-MAD (155 atoms): 2,503 s on 16 vCPUs (Intel Xeon).", "relaxations with a learned potential, and not DFT (155 atoms): 31 s on one shared H100.", "rev-vdW-DF2 relaxation of a slab, 4 runs (126 to 155 atoms): 69 to 241 s each on 16 vCPUs (AMD EPYC, Intel Xeon).", "rev-vdW-DF2 single point on a slab, with a search for lower electronic states, 3 runs (126 to 155 atoms): 41 to 721 s each on 16 vCPUs (AMD EPYC).", "r²SCAN+rVV10 single point on a slab, with a search for lower electronic states, 2 runs (126 to 155 atoms): 311 to 340 s each on 16 vCPUs (Intel Xeon).", "optB88-vdW single point on a slab, with a search for lower electronic states, 2 runs (126 to 155 atoms): 224 to 259 s each on 16 vCPUs (Intel Xeon).", "RPBE single point on a slab, with a search for lower electronic states, 2 runs (126 to 155 atoms): 65 to 196 s each on 16 vCPUs (AMD EPYC, Intel Xeon).", "rev-vdW-DF2 force constants of an adsorbate by finite differences in the DFT code, 5 runs (155 atoms): 1,141 to 3,657 s each on 16 vCPUs (Intel Xeon)."]}